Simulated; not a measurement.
{"formula": "Ca2Ir2InGa3", "space_group": "Cm", "property": "optical response and colour of a metal", "method": {"name": "r²SCAN", "program": "dft", "known_error": "In our tests on 21 metals, its reflectance near 633 nm missed the measured one by 4 percentage points in the median, but by 19 to 28 in copper, TiN and AuAl₂, and in an earlier test by 38 in VN."}, "notes": ["The spectrum is that of independent particles, without local fields or spin–orbit coupling. The free electrons' damping isn't calculated, but taken as 0.1 eV. The transitions between bands are smeared by 0.1 eV, and their lifetimes, which would smooth peaks and dips, are left out.", "A reflectance is a flat surface's at normal incidence, and the colour is that of its mirror reflection in daylight. They and ε are means over polarisations. The film is free-standing and has that mean ε, and the sunlight is AM1.5G. The sphere is far smaller than the wavelength, and a value for a range is a mean over photon energy.", "The lowest plasmon is taken as the first energy at which ε₁ rises through zero with an ε₂ under 2, or under 5 if that zero is sharp. The strongest peak of energy loss can lie far higher. Over 8 eV ε₁ often grazes zero, so the plasmon can be many eV wide, and another zero could have counted. Its energy hasn't been tested against measurement."], "values": {"unscreened_plasma_energy_of_free_electrons_eV": 4.69, "least_unscreened_plasma_energy_over_polarisations_eV": 2.87, "polarisation_of_plasmon_and_onset": "in the direction in which the crystal conducts best", "lowest_plasmon_eV": 13.7, "interband_onset_eV": null, "reflectance_percent": {"450 nm": 48, "550 nm": 52, "633 nm": 58, "650 nm": 59}, "permittivity_at_633_nm": {"ε1": -7.3, "ε2": 15}, "interband_ε2": {"0.5 eV": 39, "0.75 eV": 27, "1 eV": 28, "1.25 eV": 23, "1.5 eV": 19, "2 eV": 13, "3 eV": 10, "5 eV": 5.6}, "plasmonic_quality_−ε1/ε2_at_633_nm": 0.48, "colour_CIELAB": {"L*": 78, "a*": 3, "b*": 6, "C*": 7}, "sunlight_absorbed_by_an_opaque_piece_percent": 41, "daylight_through_a_10_nm_film_percent": 36, "width_of_hyperbolic_range_eV": 0.0, "absorption_of_a_small_sphere_in_water_um2_per_um3": {"400 to 700 nm": 21, "700 to 1350 nm": 5.9}, "mean_interband_ε2_from_800_to_2500_nm": 26}, "structure": {"cell": {"a": 10.496, "b": 4.152, "c": 7.359, "beta": 90.33}, "sites": [["Ca", "2a", 0, 0, 0], ["Ca", "2a", 0.1287, 0, 0.5246], ["Ir", "2a", 0.2741, 0, 0.0138], ["Ir", "2a", 0.8445, 0, 0.534], ["In", "2a", 0.4234, 0, 0.3177], ["Ga", "2a", 0.3987, 0, 0.717], ["Ga", "2a", 0.7193, 0, 0.8293], ["Ga", "2a", 0.7249, 0, 0.2182]], "relaxed_in": "r²SCAN", "starting_structure": "a calculated one from the Open Quantum Materials Database"}, "ground_state": {"method": "r²SCAN", "program": "dft", "energy_above_hull_meV_per_atom": 41, "magnetic_order": "none"}, "notes_on_the_results": {"notes": ["The free electrons' plasma energy is 4.69 eV (5.4 along b, 5.3 along c and 2.9 along a). The plasmon is given for light polarised in the direction in which the crystal conducts best. That polarisation's ε₁ first rises through zero at 4.68 eV, but with an ε₂ of 5.1 that is too damped to count as a plasmon. The lowest zero that is sharp, or has little loss, is the plasmon at 13.70 eV.", "Up to 8 eV, the mean ε₂ of the transitions between bands has a local peak of 6.2 at 6.6 eV. For light polarised in the direction in which the crystal conducts best, the ε₂ of the transitions between bands is already over 1 at 0.3 eV, the lowest energy that is looked at, so no onset is given. A clear window, in which it stays under 1 just above the plasmon, is looked for only where the plasmon lies under 5 eV.", "At 633 nm, by axis, ε is −16 + 23i along b, −8.5 + 11i at 6° from c and 2.6 + 11i nearly perpendicular to the bc plane. Depending on the polarisation, the reflectance runs from 40 to 71%, a contrast of 31 points.", "The absorption of a small sphere of it in water has no strong, clear peak between 0.5 and 5 eV, but rises to 71 μm² per μm³ by 5 eV. The sphere's plasmon needs ε₁ near −3.5 and a small ε₂.", "From 0.74 eV to 3.81 eV, ε₁ is negative for one polarisation and positive for another, and that is the widest of several such stretches. But to count as hyperbolic it has to be larger in size than ε₂ in both, and no such range is 0.05 eV wide. Within that stretch it comes nearest at 2.20 eV, where ε is −9.4 + 12i along b and 5.2 + 11i nearly perpendicular to the bc plane."]}, "run_times": {"this_property": ["r²SCAN single point with independent-particle optics (8 atoms, 432 k-points, 216-point k-mesh for the optics, 122 bands, k·p interpolation between the k-points): 2.9 min on 4 vCPUs (AMD EPYC)."]}}